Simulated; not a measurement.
{"formula": "La2Pd3CuZn4", "space_group": "P-4m2", "property": "Bader charges", "method": {"name": "r²SCAN, with Bader's analysis of the density", "program": "our DFT code", "known_error": "In our tests on over 100 crystals, our DFT code's and VASP's mean charges of an element differed by 0.01 e in the median, and by about 0.3 e at most, in perchlorates, where our DFT code's match a calculation with all the electrons."}, "notes": ["Sites are numbered by element in the order of the structure's list, and are given only where an element's atoms differ by 0.05 e or more.", "A Bader charge is not an oxidation state: in a salt it's usually smaller, and in an alloy it also counts how the atoms share the space.", "Our own script averages the atoms' charges, and gives any maximum of the density on a bond between two like atoms of a non-metal or metalloid to those atoms.", "Electrons between the atoms, as in an electride, count as an atom's unless the density has a maximum there."], "structure": {"cell": {"a": 4.325, "c": 10.228}, "sites": [["La", "2g", 0, 0.5, 0.2417], ["Pd", "1a", 0, 0, 0], ["Pd", "2g", 0, 0.5, 0.6328], ["Cu", "1b", 0.5, 0.5, 0], ["Zn", "1c", 0.5, 0.5, 0.5], ["Zn", "1d", 0, 0, 0.5], ["Zn", "2g", 0, 0.5, 0.8791]], "relaxed_in": "r²SCAN", "starting_structure": "a calculated one from the Alexandria database"}, "values": {"mean_charges_e": {"La": 1.59, "Pd": -0.98, "Cu": -0.38, "Zn": 0.03}, "charges_of_unlike_sites_e": {"Pd1": -0.85, "Pd2": -1.04, "Zn1": 0.12, "Zn2": 0.11, "Zn3": -0.05}, "mean_basin_volumes_Å3": {"La": 22.4, "Pd": 22.5, "Cu": 16.6, "Zn": 15.6}}, "ground_state": {"method": "r²SCAN", "program": "our DFT code", "energy_above_hull_meV_per_atom": 43, "magnetic_order": "none"}, "run_times": {"this_property": ["Our DFT code, r²SCAN single point with Bader charges (10 atoms, 486 k-points): 50 s on 4 vCPUs (AMD EPYC)."]}}